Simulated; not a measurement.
{"material": "amorphous SiO₂/largely crystalline HfO₂ with an oxide layer of 75% Nb and 25% Zr", "family": "dipole layers between amorphous silica and largely crystalline hafnia", "design": {"dopant": "Nb", "codopant": "Zr", "share": 25}, "added_cations_1e14_per_cm2": {"Nb": 5.44, "Zr": 1.81}, "method": "Learned potentials made this structure. NEP89 quenched the two films, and PET-MAD relaxed them, and then, with every mass set to 25 u, melted the middle of the stack at 5000 K, held it at 3200 K for 4.5 ps, cooled it to 1400 K in 9 ps and then to 100 K, and relaxed it. r²SCAN at 500 eV (PAW, Γ point, dipole correction) then relaxed it for up to 12 steps, towards 0.12 eV/Å. Atoms tagged 0 stayed where the potentials put them, and those tagged 2 moved as one body. The undoped stacks' and crystalline oxides' values were calculated beforehand in the DFT code, with the same PAW files. A threshold shift is the vacuum step of a blank, which is the same stack with a layer of HfO₂, less this stack's.", "check_against_measurements": "This method missed its check: for six elements, differences between mean shifts were 0.32 V off, where 0.25 was allowed and predicting no change gives 0.44. That supports a large change's direction, and not its size. The other quantities are unchecked. No measured shift was compared for Nb. No measured shift was compared for Zr.", "limits": "There is no silicon channel, gate metal or fixed charge, and the layer was put at the interface by hand. The potentials have no explicit long-range electrostatics. PET-MAD's energies favour large dipoles more than r²SCAN's do, so it probably exaggerates differences between layers. The slab's free faces can set its gap. The melt's height is fixed by an assumed volume for each oxide, which the added thickness mostly repeats.", "note": "This is one small glass. Its step scatters from glass to glass by 0.6 to 1.2 V, depending on the layer, so only the mean of many is a prediction. A state's shares are as the DFT code divides it among the atoms, and another division would give other shares.", "zero_of_the_shifts": "The blank only adds HfO₂ to HfO₂, which should shift nothing, yet its vacuum step lies 0.26 ± 0.05 V from that of the stack with no layer, for an unknown cause. So the zero of these shifts is unsure by about that much, and those from the blank were mostly more negative than the measured ones. This layer's mean shift is negative from the blank and positive from the stack with no layer, so the calculation doesn't show which way it moves a threshold.", "threshold_shift_of_all_cells_V": {"mean": -0.156, "standard_error": 0.06, "cells": 126, "mean_from_the_stack_with_no_layer": 0.112}, "r2SCAN": {"vacuum_step_hafnia_less_silica_eV": -0.802, "slab_gap_eV": 3.171, "highest_filled_state_shares": {"O": 0.95, "Si": 0.0, "Hf": 0.05, "Nb": 0.0, "Zr": 0.0}, "lowest_empty_state_shares": {"O": 0.32, "Si": 0.01, "Hf": 0.01, "Nb": 0.63, "Zr": 0.03}, "threshold_shift_V": -0.758, "largest_force_left_eV_per_angstrom": 0.091, "dopants": {"Nb": {"effective_coordination_number": 4.36, "oxygen_bond_angstrom": 1.889, "share_of_its_oxygens_on_Si": 0.25, "share_of_its_oxygens_on_Hf": 0.38}, "Zr": {"effective_coordination_number": 5.21, "oxygen_bond_angstrom": 2.073, "share_of_its_oxygens_on_Si": 0.09, "share_of_its_oxygens_on_Hf": 0.36}}, "Si_O_Si_bridges": 44, "oxygens_on_one_Si": 8, "O_O_bonds": 0}, "structure_from_the_learned_potentials": {"cell_angstrom": [10.5, 10.5, 30.0], "elements": "O O Si O O O O Si Si O O Si O O O Si O O Si Si Si O O Si O O O Si O O Si Si O O O O O Si Si O O O Si Si O O Si O O Si O O O O O O O O O Si O Si Si O O O O Si Si O O Si O Hf O Hf O Hf Hf O O Hf Hf O O O O Hf O O O O O O O Hf O Hf O Hf O Hf O O Hf O O Hf O O O Hf O Hf O O O O O Hf O O O Hf O O O O Hf Hf O Hf Hf Hf O O O Hf O O O O O Hf Nb O Nb O O O Nb Zr O O O O O O Nb Nb Zr O O O Nb O O O O O O", "tags": "011101000101001110010010000011001100010010101110111010100001101011110111112211121121222211222112111112122111222222221111121112121221121222211222111111111111111111111111111", "positions_angstrom": [[2.293, 9.936, 7.363], [7.805, 0.551, 10.176], [3.795, 5.528, 11.918], [1.841, 3.835, 15.451], [10.026, 10.475, 7.568], [9.288, 8.42, 11.558], [7.614, 9.796, 6.26], [3.198, 8.731, 6.769], [0.568, 2.601, 8.836], [4.886, 3.946, 15.778], [9.346, 1.275, 5.472], [4.786, 8.199, 11.563], [1.461, 1.271, 8.844], [9.196, 4.045, 5.603], [3.328, 10.202, 17.651], [6.17, 6.019, 10.002], [5.243, 0.656, 10.827], [6.15, 9.936, 8.415], [1.002, 10.329, 8.263], [7.214, 3.911, 11.775], [3.392, 6.002, 7.645], [3.493, 7.612, 7.922], [5.94, 7.558, 10.574], [0.441, 7.893, 5.969], [5.853, 1.203, 6.454], [0.282, 7.858, 7.61], [1.754, 5.787, 7.712], [6.083, 5.442, 6.911], [4.973, 5.271, 10.825], [5.502, 8.902, 12.84], [0.398, 6.431, 8.421], [9.341, 2.633, 6.392], [7.358, 5.008, 10.516], [3.622, 2.794, 10.501], [2.081, 8.043, 5.697], [0.166, 2.857, 7.294], [4.703, 9.292, 6.287], [2.943, 4.109, 9.846], [6.062, 10.117, 6.799], [10.09, 9.16, 5.387], [1.428, 1.513, 14.144], [6.029, 2.026, 8.914], [4.639, 2.024, 11.522], [9.2, 10.286, 6.163], [1.131, 9.402, 9.631], [1.447, 3.801, 9.35], [2.037, 9.293, 10.966], [9.614, 5.577, 7.825], [1.919, 0.132, 11.861], [2.502, 0.709, 13.266], [9.81, 2.256, 9.762], [6.267, 6.156, 8.354], [10.056, 6.147, 15.697], [4.55, 5.86, 6.444], [3.621, 8.988, 10.733], [10.116, 6.56, 5.457], [7.469, 5.895, 6.137], [5.995, 3.833, 6.915], [8.076, 2.392, 7.372], [6.302, 0.581, 9.595], [3.922, 7.062, 12.341], [9.087, 5.544, 6.248], [8.918, 1.52, 10.87], [3.85, 4.76, 8.615], [1.368, 8.048, 11.853], [10.087, 6.213, 12.688], [2.524, 5.214, 10.976], [10.447, 7.253, 11.491], [6.465, 2.39, 7.397], [5.836, 3.042, 11.88], [0.166, 6.622, 10.003], [9.282, 9.65, 12.636], [6.47, 4.748, 20.948], [8.043, 0.744, 20.527], [4.69, 0.63, 22.603], [8.182, 1.892, 24.182], [9.937, 9.996, 21.003], [1.125, 6.184, 20.517], [10.075, 3.534, 19.038], [6.428, 3.043, 24.611], [0.941, 5.081, 18.709], [6.621, 8.72, 19.288], [9.928, 4.477, 23.08], [8.261, 7.464, 18.905], [4.689, 5.879, 22.598], [9.935, 0.601, 24.556], [1.178, 0.635, 22.599], [4.684, 7.139, 24.179], [10.305, 3.066, 17.123], [2.062, 6.722, 14.83], [9.937, 8.292, 24.609], [8.185, 8.608, 22.796], [4.686, 8.606, 22.791], [4.339, 2.599, 18.43], [6.677, 9.155, 15.776], [4.682, 1.892, 24.182], [6.698, 2.097, 20.276], [4.652, 6.381, 20.519], [6.952, 2.778, 17.41], [6.317, 3.62, 19.19], [2.779, 9.794, 14.154], [1.179, 1.892, 24.181], [9.937, 7.284, 20.78], [1.178, 3.359, 22.789], [1.181, 7.142, 24.176], [2.741, 10.139, 20.789], [4.664, 8.042, 19.096], [3.421, 5.09, 15.121], [6.438, 0.601, 24.554], [4.681, 3.353, 22.787], [2.931, 5.85, 24.541], [9.934, 9.729, 23.083], [8.177, 5.885, 22.599], [2.93, 4.472, 23.077], [8.179, 3.358, 22.791], [1.173, 5.883, 22.596], [9.796, 3.777, 14.275], [2.856, 4.795, 20.709], [1.612, 2.591, 19.438], [9.885, 8.766, 19.372], [2.809, 7.356, 20.65], [2.932, 8.29, 24.607], [9.717, 1.907, 20.141], [2.946, 4.086, 18.779], [10.021, 4.718, 20.898], [6.432, 5.85, 24.555], [8.223, 4.51, 19.029], [6.432, 8.291, 24.613], [2.77, 8.95, 19.207], [6.437, 9.725, 23.085], [8.19, 0.634, 22.6], [1.079, 0.886, 20.448], [8.197, 6.019, 20.47], [6.43, 4.476, 23.082], [9.711, 0.52, 11.878], [9.929, 3.043, 24.609], [2.932, 0.6, 24.549], [8.183, 7.139, 24.183], [2.931, 3.041, 24.607], [4.792, 5.051, 19.012], [6.672, 9.78, 20.959], [1.184, 8.609, 22.785], [9.928, 5.851, 24.551], [2.935, 9.725, 23.082], [6.67, 3.504, 15.716], [8.334, 2.766, 11.68], [0.279, 2.651, 15.303], [10.38, 9.17, 13.791], [7.83, 7.193, 14.084], [6.489, 7.202, 20.687], [6.181, 8.004, 14.432], [7.629, 0.492, 15.134], [7.21, 2.305, 14.417], [7.695, 5.015, 15.704], [0.933, 10.096, 18.946], [8.354, 10.009, 18.917], [7.51, 4.78, 13.094], [3.763, 4.636, 13.227], [8.933, 5.608, 14.191], [1.463, 8.507, 14.548], [1.102, 6.45, 16.892], [1.086, 8.533, 16.315], [5.896, 10.475, 18.467], [3.845, 1.527, 12.865], [4.732, 0.904, 17.494], [5.533, 1.014, 15.858], [1.098, 7.582, 18.736], [4.963, 6.786, 15.022], [9.457, 1.117, 15.49], [2.883, 5.518, 17.189], [7.927, 9.966, 13.455]]}, "structure_after_r2SCAN": {"cell_angstrom": [10.5, 10.5, 30.0], "elements": "O O Si O O O O Si Si O O Si O O O Si O O Si Si Si O O Si O O O Si O O Si Si O O O O O Si Si O O O Si Si O O Si O O Si O O O O O O O O O Si O Si Si O O O O Si Si O O Si O Hf O Hf O Hf Hf O O Hf Hf O O O O Hf O O O O O O O Hf O Hf O Hf O Hf O O Hf O O Hf O O O Hf O Hf O O O O O Hf O O O Hf O O O O Hf Hf O Hf Hf Hf O O O Hf O O O O O Hf Nb O Nb O O O Nb Zr O O O O O O Nb Nb Zr O O O Nb O O O O O O", "tags": "011101000101001110010010000011001100010010101110111010100001101011110111112211121121222211222112111112122111222222221111121112121221121222211222111111111111111111111111111", "positions_angstrom": [[2.293, 9.936, 7.363], [7.802, 0.581, 10.205], [3.845, 5.636, 11.818], [2.163, 3.864, 15.451], [10.026, 10.475, 7.568], [9.388, 8.5, 11.539], [7.614, 9.796, 6.26], [3.198, 8.731, 6.769], [0.568, 2.601, 8.836], [5.154, 3.95, 15.408], [9.346, 1.275, 5.472], [4.912, 8.279, 11.557], [1.461, 1.271, 8.844], [9.196, 4.045, 5.603], [3.698, 10.634, 17.358], [6.251, 6.098, 10.003], [5.252, 0.698, 10.811], [6.15, 9.936, 8.415], [1.002, 10.329, 8.263], [7.291, 3.993, 11.82], [3.392, 6.002, 7.645], [3.493, 7.612, 7.922], [6.049, 7.638, 10.55], [0.441, 7.893, 5.969], [5.853, 1.203, 6.454], [0.282, 7.858, 7.61], [1.754, 5.787, 7.712], [6.083, 5.442, 6.911], [5.019, 5.357, 10.743], [5.674, 8.973, 12.803], [0.398, 6.431, 8.421], [9.341, 2.633, 6.392], [7.441, 5.156, 10.629], [3.648, 2.858, 10.484], [2.081, 8.043, 5.697], [0.166, 2.857, 7.294], [4.703, 9.292, 6.287], [2.929, 4.147, 9.836], [6.062, 10.117, 6.799], [10.09, 9.16, 5.387], [1.596, 1.598, 14.017], [6.029, 2.026, 8.914], [4.716, 2.113, 11.464], [9.2, 10.286, 6.163], [1.186, 9.393, 9.61], [1.427, 3.801, 9.387], [2.155, 9.362, 10.9], [9.614, 5.577, 7.825], [2.042, 0.252, 11.718], [2.65, 0.802, 13.131], [9.785, 2.24, 9.701], [6.267, 6.156, 8.354], [10.325, 6.39, 15.576], [4.55, 5.86, 6.444], [3.734, 9.031, 10.692], [10.116, 6.56, 5.457], [7.469, 5.895, 6.137], [5.995, 3.833, 6.915], [8.076, 2.392, 7.372], [6.313, 0.586, 9.592], [4.016, 7.147, 12.306], [9.087, 5.544, 6.248], [8.921, 1.569, 10.863], [3.85, 4.76, 8.615], [1.486, 8.126, 11.817], [10.248, 6.278, 12.632], [2.561, 5.34, 10.888], [10.541, 7.34, 11.458], [6.465, 2.39, 7.397], [5.92, 3.118, 11.799], [0.201, 6.666, 9.991], [9.384, 9.715, 12.639], [6.827, 5.189, 20.572], [8.388, 1.134, 20.145], [5.053, 1.072, 22.234], [8.545, 2.334, 23.813], [10.283, 10.386, 20.614], [1.5, 6.623, 20.189], [10.405, 3.923, 18.816], [6.791, 3.485, 24.242], [1.286, 5.446, 18.423], [6.983, 9.117, 18.835], [10.291, 4.92, 22.711], [8.647, 7.866, 18.506], [5.052, 6.322, 22.228], [10.298, 1.044, 24.187], [1.542, 1.078, 22.23], [5.047, 7.582, 23.81], [10.524, 3.295, 16.962], [2.302, 6.803, 14.635], [10.3, 8.735, 24.24], [8.548, 9.05, 22.427], [5.05, 9.049, 22.422], [4.691, 2.993, 18.156], [6.986, 9.18, 15.914], [5.046, 2.334, 23.813], [7.111, 2.552, 19.907], [5.047, 6.796, 20.159], [7.158, 2.99, 17.012], [6.688, 4.032, 18.792], [3.019, 9.87, 13.915], [1.542, 2.335, 23.812], [10.3, 7.712, 20.396], [1.542, 3.802, 22.42], [1.544, 7.585, 23.807], [3.108, 10.548, 20.446], [5.026, 8.451, 18.713], [3.648, 5.124, 14.966], [6.802, 1.044, 24.185], [5.045, 3.796, 22.418], [3.294, 6.292, 24.172], [10.298, 10.172, 22.714], [8.541, 6.328, 22.23], [3.293, 4.915, 22.708], [8.542, 3.801, 22.422], [1.536, 6.325, 22.227], [10.056, 3.911, 14.19], [3.22, 5.208, 20.406], [1.961, 2.985, 19.164], [10.252, 9.183, 18.974], [3.201, 7.769, 20.323], [3.295, 8.732, 24.238], [10.084, 2.311, 19.907], [3.31, 4.432, 18.523], [10.362, 5.163, 20.569], [6.796, 6.293, 24.186], [8.577, 4.908, 18.665], [6.795, 8.734, 24.244], [3.149, 9.351, 18.884], [6.801, 10.168, 22.716], [8.553, 1.077, 22.231], [1.432, 1.268, 20.105], [8.553, 6.449, 20.094], [6.794, 4.919, 22.712], [9.732, 0.601, 11.876], [10.293, 3.486, 24.24], [3.295, 1.043, 24.18], [8.547, 7.582, 23.814], [3.294, 3.484, 24.238], [5.153, 5.449, 18.672], [7.057, 10.169, 20.554], [1.547, 9.052, 22.416], [10.292, 6.294, 24.182], [3.298, 10.168, 22.713], [6.98, 3.654, 15.245], [8.417, 2.871, 11.632], [0.517, 2.738, 15.219], [10.581, 9.308, 13.69], [8.023, 7.242, 13.948], [6.869, 7.638, 20.272], [6.468, 8.166, 14.412], [7.941, 0.554, 15.276], [7.704, 2.257, 14.274], [8.012, 5.158, 15.674], [1.311, 10.497, 18.578], [8.73, 10.441, 18.476], [7.49, 4.696, 13.266], [3.819, 4.675, 13.066], [9.198, 5.728, 14.232], [1.712, 8.578, 14.261], [1.464, 6.73, 16.696], [1.403, 8.736, 16.035], [6.262, 10.952, 18.18], [3.974, 1.658, 12.828], [5.09, 1.322, 17.168], [5.844, 1.124, 15.51], [1.509, 7.962, 18.436], [5.289, 6.894, 14.887], [9.81, 1.198, 15.514], [3.25, 5.818, 16.932], [8.086, 9.948, 13.581]]}, "run_times": ["melt and quench of 2 cells with the learned potential PET-MAD, 64 runs (171 atoms): 4,089 to 6,558 s each on 4 vCPUs (AMD EPYC).", "r²SCAN relaxation, 128 runs (171 atoms): 105 to 1,025 s each on 16 vCPUs (AMD EPYC, Intel Xeon).", "HSE06 single point, 4 runs (171 atoms): 503 to 756 s each on 16 vCPUs (AMD EPYC)."]}